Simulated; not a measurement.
{"series": "added S, on bare Pd(111)", "what_changes": "the coverage", "about": "These values are gathered from the members' own records, and the series may have further members that aren't given here. A pair of members is compared in the methods that have both. The methods disagree on it if two put it in opposite orders, each by more than any stated margin, and it's otherwise too close to tell if one is within that margin. Signs are counted likewise. A percentage is null where the mean size is within the margin. Agreement between methods doesn't show that they're right.", "quantities": [{"quantity": "the mean energy of 1/2 S₂(g) → S(surface), in eV", "methods_and_checks": ["r²SCAN+rVV10, on the lowest structures that a search on learned potentials and DFT's relaxations found. A mean or a change counts from the starting surface. RPBE and rev-vdW-DF2 are single points on the r²SCAN+rVV10 structures and lattice, and of those only rev-vdW-DF2 has dispersion. The cell keeps the untreated lattice, so a modified layer can be strained. Energies have no zero-point, thermal or spin–orbit terms, and none is a barrier. Against measurements, r²SCAN+rVV10 overbound atoms on metals by a mean 12% of their bonds (28% for halogens), where RPBE erred by 5%, and its shifts of levels were off by 38%. Both missed our marks."], "members": [{"member": "1.3 per nm², or 1/12 for each (1×1) cell of the unreconstructed face", "note": "The added atoms lie on the surface, and break none of its back bonds. Its own record lists a doubt.", "r²SCAN+rVV10": -2.67, "RPBE": -2.0, "rev-vdW-DF2": -2.62}, {"member": "3.8 per nm², or 1/4 for each (1×1) cell of the unreconstructed face", "note": "The added atoms lie on the surface, and break none of its back bonds. Its own record lists a doubt.", "r²SCAN+rVV10": -2.6, "RPBE": -1.91, "rev-vdW-DF2": -2.53}, {"member": "5.1 per nm², or 1/3 for each (1×1) cell of the unreconstructed face", "note": "The added atoms lie on the surface, and break none of its back bonds. Its own record lists a doubt.", "r²SCAN+rVV10": -2.56, "RPBE": -1.85, "rev-vdW-DF2": -2.49}, {"member": "7.6 per nm², or 1/2 for each (1×1) cell of the unreconstructed face", "note": "Back bonds broken in the cell: 14. Added atoms that lie beneath a neighbour: 1. Atoms other than H, N, O, S and halogens that lie over 1.2 Å from the starting places that they best match: 2 Pd (up to 5.0 Å; 2 lifted by over 1.5 Å, and at most 2.3). New bonds among the surface's own atoms: 4 Pd–Pd. Its own record lists a doubt.", "r²SCAN+rVV10": -2.05, "RPBE": -1.42, "rev-vdW-DF2": -1.98}, {"member": "11.4 per nm², or 3/4 for each (1×1) cell of the unreconstructed face", "note": "Back bonds broken in the cell: 30. Added atoms that lie beneath a neighbour: 4. Atoms other than H, N, O, S and halogens that lie over 1.2 Å from the starting places that they best match: 10 Pd (up to 2.2 Å; 6 lifted by over 1.5 Å, and at most 2.2). With so many moved, another matching of the atoms could give far fewer broken and new bonds. New bonds among the surface's own atoms: 7 Pd–Pd. Its own record lists a doubt.", "r²SCAN+rVV10": -1.92, "RPBE": -1.31, "rev-vdW-DF2": -1.84}, {"member": "15.3 per nm², or 1 for each (1×1) cell of the unreconstructed face", "note": "Back bonds broken in the cell: 43. Added atoms that lie beneath a neighbour: 6. Atoms other than H, N, O, S and halogens that lie over 1.2 Å from the starting places that they best match: 11 Pd (up to 3.1 Å; 9 lifted by over 1.5 Å, and at most 2.8). With so many moved, another matching of the atoms could give far fewer broken and new bonds. New bonds among the surface's own atoms: 9 Pd–Pd. Its own record lists a doubt.", "r²SCAN+rVV10": -1.82, "RPBE": -1.2, "rev-vdW-DF2": -1.75}], "agreement": {"margin": 0.03, "all methods": {"on_each_member's_sign": {"agree": 6, "disagree": 0}, "on_each_pair's_order": {"agree": 15, "disagree": 0}}, "RPBE against r²SCAN+rVV10": {"on_each_member's_sign": {"agree": 6, "disagree": 0}, "on_each_pair's_order": {"agree": 15, "disagree": 0}, "mean_difference": 0.655, "mean_absolute_difference_as_percent_of_the_mean_size": 28.9, "mean_absolute_difference_in_changes_between_members_as_percent_of_their_mean_size": 11.0}, "rev-vdW-DF2 against r²SCAN+rVV10": {"on_each_member's_sign": {"agree": 6, "disagree": 0}, "on_each_pair's_order": {"agree": 15, "disagree": 0}, "mean_difference": 0.0683, "mean_absolute_difference_as_percent_of_the_mean_size": 3.0, "mean_absolute_difference_in_changes_between_members_as_percent_of_their_mean_size": 2.2}}}, {"quantity": "the change of the work function, in eV", "methods_and_checks": [{"for": ["1.3 per nm², or 1/12 for each (1×1) cell of the unreconstructed face", "3.8 per nm², or 1/4 for each (1×1) cell of the unreconstructed face", "5.1 per nm², or 1/3 for each (1×1) cell of the unreconstructed face"], "about": "r²SCAN+rVV10, on the lowest structures that a search on learned potentials and DFT's relaxations found. A mean or a change counts from the starting surface. RPBE and rev-vdW-DF2 are single points on the r²SCAN+rVV10 structures and lattice, and of those only rev-vdW-DF2 has dispersion. The cell keeps the untreated lattice, so a modified layer can be strained. Energies have no zero-point, thermal or spin–orbit terms, and none is a barrier. Against measurements, r²SCAN+rVV10 overbound atoms on metals by a mean 12% of their bonds (28% for halogens), where RPBE erred by 5%, and its shifts of levels were off by 38%. Both missed our marks."}, {"for": ["7.6 per nm², or 1/2 for each (1×1) cell of the unreconstructed face", "11.4 per nm², or 3/4 for each (1×1) cell of the unreconstructed face", "15.3 per nm², or 1 for each (1×1) cell of the unreconstructed face"], "about": "r²SCAN+rVV10, on the lowest structures that a search on learned potentials and DFT's relaxations found. A mean or a change counts from the starting surface. RPBE and rev-vdW-DF2 are single points on the r²SCAN+rVV10 structures and lattice, and of those only rev-vdW-DF2 has dispersion. The cell keeps the untreated lattice, so a modified layer can be strained. Energies have no zero-point, thermal or spin–orbit terms, and none is a barrier. Against measurements, r²SCAN+rVV10 overbound atoms on metals by a mean 12% of their bonds (28% for halogens), where RPBE erred by 5%, and its shifts of levels were off by 38%. Both missed our marks. A rebuilt layer's shift of levels depends on the structure that its search ended in, which all the methods share. In 76 such layers a second search moved it by a mean 22% (0.24 eV) in r²SCAN+rVV10, and by up to 2 eV, with a change of sign. It moved 78 plain overlayers' shifts by a mean 4%, and seven of those by 0.05 to 0.5 eV."}], "members": [{"member": "1.3 per nm², or 1/12 for each (1×1) cell of the unreconstructed face", "note": "Its own record lists a doubt.", "r²SCAN+rVV10": 0.09, "RPBE": 0.05, "rev-vdW-DF2": 0.0}, {"member": "3.8 per nm², or 1/4 for each (1×1) cell of the unreconstructed face", "note": "Its own record lists a doubt.", "r²SCAN+rVV10": 0.15, "RPBE": 0.1, "rev-vdW-DF2": -0.06}, {"member": "5.1 per nm², or 1/3 for each (1×1) cell of the unreconstructed face", "note": "Its own record lists a doubt.", "r²SCAN+rVV10": 0.15, "RPBE": 0.09, "rev-vdW-DF2": -0.09}, {"member": "7.6 per nm², or 1/2 for each (1×1) cell of the unreconstructed face", "note": "Its own record lists a doubt.", "r²SCAN+rVV10": -0.19, "RPBE": -0.22, "rev-vdW-DF2": -0.35}, {"member": "11.4 per nm², or 3/4 for each (1×1) cell of the unreconstructed face", "note": "Its own record lists a doubt.", "r²SCAN+rVV10": 0.04, "RPBE": -0.02, "rev-vdW-DF2": -0.16}, {"member": "15.3 per nm², or 1 for each (1×1) cell of the unreconstructed face", "note": "Its own record lists a doubt.", "r²SCAN+rVV10": 0.19, "RPBE": 0.13, "rev-vdW-DF2": 0.0}], "agreement": {"margin": 0.03, "all methods": {"on_each_member's_sign": {"agree": 1, "disagree": 3, "too_close_to_tell": 2}, "on_each_pair's_order": {"agree": 10, "disagree": 2, "too_close_to_tell": 3}}, "RPBE against r²SCAN+rVV10": {"on_each_member's_sign": {"agree": 5, "disagree": 0, "too_close_to_tell": 1}, "on_each_pair's_order": {"agree": 13, "disagree": 0, "too_close_to_tell": 2}, "mean_difference": -0.05, "mean_absolute_difference_as_percent_of_the_mean_size": 37.0, "mean_absolute_difference_in_changes_between_members_as_percent_of_their_mean_size": 9.6}, "rev-vdW-DF2 against r²SCAN+rVV10": {"on_each_member's_sign": {"agree": 1, "disagree": 3, "too_close_to_tell": 2}, "on_each_pair's_order": {"agree": 11, "disagree": 2, "too_close_to_tell": 2}, "mean_difference": -0.182, "mean_absolute_difference_as_percent_of_the_mean_size": 134.6, "mean_absolute_difference_in_changes_between_members_as_percent_of_their_mean_size": 39.7}}}, {"quantity": "the energy to take off Pd(g), in eV", "methods_and_checks": ["r²SCAN+rVV10. Each value is one local removal from the lowest structure that a search found, with ligands from within 5 Å. What stays behind was only relaxed, so a value is an upper bound, and can jump by several eV between members with the atom that was within reach and how well its hole heals. All the methods share those structures, so their agreement doesn't make such a jump a trend in etching. None has been checked against a measurement. RPBE and rev-vdW-DF2 are single points on the r²SCAN+rVV10 structures and lattice, and of those only rev-vdW-DF2 has dispersion. The cell keeps the untreated lattice, so a modified layer can be strained. Energies have no zero-point, thermal or spin–orbit terms, and none is a barrier."], "members": [{"member": "1.3 per nm², or 1/12 for each (1×1) cell of the unreconstructed face", "note": "Bonds cut: 9 Pd–Pd and 1 Pd–S. Its own record lists a doubt.", "r²SCAN+rVV10": 5.43, "RPBE": 3.99, "rev-vdW-DF2": 4.95}, {"member": "3.8 per nm², or 1/4 for each (1×1) cell of the unreconstructed face", "note": "Bonds cut: 9 Pd–Pd and 1 Pd–S. Its own record lists a doubt.", "r²SCAN+rVV10": 5.28, "RPBE": 3.83, "rev-vdW-DF2": 4.82}, {"member": "5.1 per nm², or 1/3 for each (1×1) cell of the unreconstructed face", "note": "Bonds cut: 9 Pd–Pd and 1 Pd–S. Its own record lists a doubt.", "r²SCAN+rVV10": 5.14, "RPBE": 3.67, "rev-vdW-DF2": 4.7}, {"member": "7.6 per nm², or 1/2 for each (1×1) cell of the unreconstructed face", "note": "Bonds cut: 4 Pd–Pd and 3 Pd–S. Its own record lists a doubt.", "r²SCAN+rVV10": 4.51, "RPBE": 3.09, "rev-vdW-DF2": 4.01}, {"member": "11.4 per nm², or 3/4 for each (1×1) cell of the unreconstructed face", "note": "Bonds cut: 7 Pd–Pd and 2 Pd–S. Its own record lists a doubt.", "r²SCAN+rVV10": 4.99, "RPBE": 3.3, "rev-vdW-DF2": 4.44}, {"member": "15.3 per nm², or 1 for each (1×1) cell of the unreconstructed face", "note": "Bonds cut: 7 Pd–Pd and 2 Pd–S. Its own record lists a doubt.", "r²SCAN+rVV10": 4.91, "RPBE": 3.35, "rev-vdW-DF2": 4.42}], "agreement": {"margin": 0.03, "all methods": {"on_each_member's_sign": {"agree": 6, "disagree": 0}, "on_each_pair's_order": {"agree": 14, "disagree": 1}}, "RPBE against r²SCAN+rVV10": {"on_each_member's_sign": {"agree": 6, "disagree": 0}, "on_each_pair's_order": {"agree": 14, "disagree": 1}, "mean_difference": -1.5, "mean_absolute_difference_as_percent_of_the_mean_size": 29.8, "mean_absolute_difference_in_changes_between_members_as_percent_of_their_mean_size": 29.5}, "rev-vdW-DF2 against r²SCAN+rVV10": {"on_each_member's_sign": {"agree": 6, "disagree": 0}, "on_each_pair's_order": {"agree": 14, "disagree": 0, "too_close_to_tell": 1}, "mean_difference": -0.487, "mean_absolute_difference_as_percent_of_the_mean_size": 9.6, "mean_absolute_difference_in_changes_between_members_as_percent_of_their_mean_size": 11.6}}}]}